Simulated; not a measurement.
{"formula": "ZrS2", "space_group": "P-3m1", "property": "point defect", "of": {"defect": "Cl on S's site"}, "method": {"name": "r²SCAN+rVV10 supercell at one k-point, searched from several starting structures in PBEsol, corrected for its size, and set against HSE06's band edges, with the energies of the states that are stable or nearly so from a larger supercell of 108 atoms", "program": "VASP 6.6.1, with our DFT code for the band edges and the permittivity, and pydefect 0.10.1 for the correction", "known_error": "Twenty donors' levels were 0.15 eV from measured ones on average, but the seven deeper than 0.1 eV were 0.4 off and the worst 1.4; formation energies were 0.5 eV off for Schottky and Frenkel pairs, nearly all in halides, and a like calculation of neutral oxygen vacancies was 0.8 eV off; those tests had no larger supercell."}, "notes": ["Charges from +1 to −1 were calculated, in a supercell of 54 atoms whose images lie 11.0 Å apart. There, at one mean-value k-point, away from Γ, VASP relaxed seven defect structures with PBEsol, and then, with r²SCAN+rVV10, the best at each charge that the defect held. A relaxation stops, often at its first step in the second functional, once it is predicted to gain under 4 meV more in the first or 8 meV in the second, and that gain is counted. One that runs out of steps may have up to 50 meV left. The size correction (after Kumagai and Oba) uses a static permittivity of 6 to 43 by axis.", "A DX centre isn't ruled out, since the search has missed that deep state of charge −1 in other such donors. Only the nearest neighbours are listed, so longer bonds may be left out.", "The remaining notes are on the crystal's structure and ground state.", "The gap in r²SCAN+rVV10 is typically 20 to 30% too narrow, by our tests."], "values": {"host_band_gap_eV": 1.68, "stable_charges": [1, 0], "further_charges_may_be_stable": true, "transition_levels": [{"charges": "+1/0", "above_valence_band_eV": 1.66, "below_conduction_band_eV": 0.02, "kind": "shallow donor"}], "formation_energy_with_fermi_level_at_valence_band_top_eV": {"+1": -1.24, "0": 0.41}, "formation_energy_with_fermi_level_in_mid_gap_eV": -0.4, "growth_for_these_energies": {"favours_the_defect": "most", "chemical_potentials_from_elements_at_0_K_eV": {"Cl": -2.0, "S": -1.3}, "in_equilibrium_with": ["solid ZrCl₄ from the Materials Project", "solid Zr₅S₈ (structure by analogy)"]}}, "structure": {"cell": {"a": 3.674, "c": 5.862}, "sites": [["Zr", "1a", 0, 0, 0], ["S", "2d", "1/3", "2/3", 0.2461]], "relaxed_in": "r²SCAN+rVV10", "starting_structure": "a calculated one from the Materials Project"}, "ground_state": {"method": "r²SCAN+rVV10", "program": "our DFT code", "energy_above_hull_meV_per_atom": 0, "magnetic_order": "none"}, "notes_on_the_results": {"notes": ["Aligned by the mean electrostatic potential, HSE06's valence-band top lies 0.31 eV below r²SCAN+rVV10's, and its conduction-band bottom 0.20 eV above r²SCAN+rVV10's, whose gap is 1.17 eV with the supercell's settings. Unless it is said below, a deep level stays put while those edges move, so its depth changes by that edge's shift.", "With r²SCAN+rVV10, VASP also relaxed the states that are stable or nearly so in a larger supercell, of 108 atoms whose images lie 14.0 Å apart, and corrected them likewise. That changed their energies by −0.07 eV at +1 and −0.09 eV at 0. The results include those changes, while the structures and any other state's energy are the first cell's. Counting from the valence-band top, the first cell alone gave (+1/0) shallow, about 0.019 eV from the conduction-band bottom by a hydrogen-like model.", "The level (+1/0) is shallow: no deeper state of its electron was found by a search that began in PBEsol, and a hydrogen-like model with a calculated band mass of 0.68 free-electron masses binds it by roughly 0.019 eV.", "At a charge of +1, it has 3 Zr at 2.71 Å, where S had 3 Zr at 2.57 Å.", "Cl₂ is taken as no richer than at 1000 K and 1 bar, and all else is at 0 K. With the Fermi level less than 1.24 eV above the valence-band top its energy is below zero, so it would form until it had pushed the Fermi level back."]}, "run_times": {"this_property": ["Our DFT code, r²SCAN single point, 2 runs (3 atoms): 5 s (144 k-points) and 6 s (700 k-points) on 4 vCPUs (AMD EPYC).", "Our DFT code, r²SCAN single point with band energies, 3 runs (3 atoms): from 3 s (144 k-points, bands at 41 k-points) to 6 s (144 k-points, bands at 127 k-points) on 4 vCPUs (AMD EPYC), summing to 13 s.", "Our DFT code, HSE06 single point with band energies (3 atoms, 288 k-points, bands at 3 k-points): 21 s on 16 vCPUs (AMD EPYC).", "Our DFT code, r²SCAN DFPT Γ-point phonons, permittivity and Born charges with their ground state (3 atoms, 288 k-points, 288-point k-mesh for the density and further k-points of its own for the field's response): 17 s on 4 vCPUs (AMD EPYC).", "pydefect, finite-size charge corrections, 8 runs: 2 s each on 4 vCPUs (Intel Xeon), summing to 16 s.", "Its runs, timed or not, include those on the perfect crystal, and any on an element, but not those behind its hull of competing phases."]}}